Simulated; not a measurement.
{"formula": "HgSb4S8", "space_group": "C2/c", "property": "relaxed structure and ground state", "method": {"name": "r²SCANh", "program": "dft", "in_general": "The crystal is relaxed with density functional theory in a plane-wave PAW code, using r²SCANh, a hybrid of r²SCAN with a tenth of exact exchange, with spin. DFT starts from a learned potential's guess (PET-MAD or PET-OMat) where that lies near the starting structure, and from the starting structure too where the guess goes far. A few collinear magnetic orders are tried wherever a moment survives, and the relaxation keeps the starting symmetry unless such an order lowers it. All this is at 0 K, for perfectly ordered crystals, without zero-point energy, spin–orbit coupling, a Hubbard U or long-range dispersion forces. Here r²SCAN relaxes each crystal first and searches its magnetic orders. r²SCANh then relaxes it again on a coarser k-mesh, and its energy is corrected to the usual mesh by the change that r²SCAN shows between the two. That leaves an error of about 2 meV per atom in an insulator, and up to 20 in a metal. Where both functionals give a crystal no moments and a gap of over 0.15 eV, and r²SCAN shows that the coarser mesh displaces its structure, that is corrected in the same way."}, "structure": {"cell": {"a": 22.011, "b": 4.138, "c": 30.395, "beta": 103.65}, "sites": [["Hg", "4a", 0, 0, 0], ["Hg", "4e", 0, 0.5021, 0.25], ["Sb", "8f", 0.071, 0.1059, 0.8686], ["Sb", "8f", 0.0719, 0.3953, 0.1183], ["Sb", "8f", 0.2157, 0.4161, 0.043], ["Sb", "8f", 0.2163, 0.1355, 0.7918], ["S", "8f", 0.0386, 0.0178, 0.6712], ["S", "8f", 0.0375, 0.4833, 0.4217], ["S", "8f", 0.0909, -0.0053, 0.5588], ["S", "8f", 0.0897, 0.4969, 0.3095], ["S", "8f", 0.1835, 0.4569, 0.2291], ["S", "8f", 0.1842, 0.0222, 0.9792], ["S", "8f", 0.2233, 0.0271, 0.6486], ["S", "8f", 0.2231, 0.4828, 0.8986]], "relaxed_in": "r²SCANh", "starting_structure": "a measured one from the Crystallography Open Database", "before_relaxation": {"space_group": "C2/c", "cell": {"a": 21.426, "b": 3.995, "c": 30.154, "beta": 104.26}, "sites": [["Hg", "4a", 0, 0, 0], ["Hg", "4e", 0, 0.4966, 0.25], ["Sb", "8f", 0.0747, 0.062, 0.8695], ["Sb", "8f", 0.0751, 0.4411, 0.1194], ["Sb", "8f", 0.2133, 0.435, 0.0423], ["Sb", "8f", 0.2137, 0.1015, 0.7917], ["S", "8f", 0.0394, 0.0128, 0.6727], ["S", "8f", 0.0387, 0.4879, 0.4226], ["S", "8f", 0.0936, 0.0013, 0.5595], ["S", "8f", 0.0937, 0.4915, 0.3101], ["S", "8f", 0.1814, 0.4673, 0.2278], ["S", "8f", 0.1817, 0.0138, 0.978], ["S", "8f", 0.2224, 0.0226, 0.6487], ["S", "8f", 0.2219, 0.4866, 0.8986]]}}, "values": {"volume_Å3_per_atom": 25.87, "density_g_per_cm3": 4.66, "formation_energy_eV_per_atom": -0.276, "band_gap_eV": 2.17, "least_direct_gap_eV": 2.49, "magnetic_order": "none"}, "measured": ["Measured at an unlisted temperature: a = 21.426 Å, b = 3.995 Å, c = 30.154 Å and β = 104.26° (Borisov et al., Crystallography Reports 55, 224, 2010; COD 9017849). The relaxed volume is 7.5% larger. In the measured cell, the relaxed fractional coordinates put every atom within 0.20 Å of its measured place."], "notes_on_the_results": {"notes": ["Relaxed HgSb₄S₈: space group C2/c, 52 atoms in the primitive cell, 25.87 Å³ per atom, 4.66 g/cm³", "Neighbours: Hg1 and Hg2 have 2 S at 2.34 to 2.35 Å (179 to 180° apart) [more S from 3.36 Å]. Sb1, Sb2 and Sb3 have 5 S (3 at 2.46 to 2.57 and 2 at 3.10 to 3.19 Å) [SbS₃ trigonal pyramid; more S from 3.36 Å]. Sb4 has 6 S (3 at 2.47 to 2.56 and 3 at 3.08 to 3.33 Å) [SbS₃ trigonal pyramid; 1 more S at 3.52 Å]. S1, S2, S5 and S6 have 3 Sb (2 at 2.46 to 2.57 and 1 at 3.08 to 3.15 Å, the nearest two 92 to 101° apart). S3 has 1 Hg at 2.35 Å and 2 Sb at 2.53 and 3.19 Å. S4 has 1 Hg at 2.34 Å and 3 Sb (1 at 2.54, 1 at 3.16 and 1 at 3.33 Å). S7 and S8 have 1 S at 2.07 Å and 2 Sb (1 at 2.56 and 1 at 3.17 to 3.20 Å). The shortest Sb–Sb distance is 3.59 Å and Hg–Sb 3.93 Å.", "The strongest bonds, judged by their lengths, form layers, and the shortest contact between those is Sb–S at 3.33 Å.", "DFT ends in this structure both from the starting structure and from a learned potential's guess. Those two relaxations were in r²SCAN, from whose result r²SCANh went on.", "Formation energy: −0.276 eV per atom, from bcc Hg (space group Im-3m; r²SCANh puts this form 12 meV per atom lower than α-Hg), rhombohedral Sb (space group R-3m) and orthorhombic S₈ (space group Fddd).", "Magnetism: no moments.", "r²SCAN had relaxed the crystal to 25.41 Å³ per atom.", "Band gap (r²SCANh): 2.17 eV, indirect, from a point near k = (0, 0.24, 0) to a point near k = (0.52, 0, −0.56). The least direct gap is 2.49 eV, at a point near k = (0.45, 0.24, 0.17). On this structure r²SCAN's gap is 1.66 eV, and its least direct gap is 1.97 eV. Here k is in the reciprocal axes of the conventional cell."]}, "run_times": {"this_calculation": ["The learned potential PET-MAD, first guess at the structure, which DFT may not use (52 atoms): 16 s on 4 vCPUs (Intel Xeon).", "r²SCAN single point, 4 runs (52 atoms): from 13 s (12 k-points) to 25 s (12 k-points, spin-polarised) on 16 vCPUs, summing to 81 s.", "r²SCAN relaxation, 4 runs (52 atoms): from 36 s (12 k-points, 7 steps) to 71 s (12 k-points, 14 steps) on 16 vCPUs, summing to 3.7 min.", "r²SCANh relaxation (52 atoms, 12 k-points, 9 steps): 5.2 min on 32 vCPUs (AMD EPYC).", "r²SCAN single point with band energies, 4 runs (52 atoms, 12 k-points): from 26 s (bands at 15 k-points) to 51 s (bands at 40 k-points) on 16 vCPUs, summing to 2.8 min.", "r²SCANh single point with band energies (52 atoms, 12 k-points, bands at 3 k-points): 2.0 min on 32 vCPUs (AMD EPYC).", "Together these used 6.0 vCPU-hours."]}}